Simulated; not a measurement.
{"formula": "Sr4Ce3PuN8", "space_group": "R-3m", "property": "Bader charges", "method": {"name": "r²SCAN, with Bader's analysis of the density", "program": "our DFT code", "known_error": "In our tests on over 100 crystals, our DFT code's and VASP's mean charges of an element differed by 0.01 e in the median, and by about 0.3 e at most, in perchlorates, where our DFT code's match a calculation with all the electrons."}, "notes": ["A Bader charge is not an oxidation state: in a salt it's usually smaller, and in an alloy it also counts how the atoms share the space.", "Our own script averages the atoms' charges, and gives any maximum of the density on a bond between two like atoms of a non-metal or metalloid to those atoms.", "The values leave out spin–orbit coupling.", "The remaining notes are on the crystal's structure and ground state.", "A partly filled 5f shell has several states in r²SCAN, and a calculation can end in one that is up to 0.1 eV per atom above the lowest, with another gap and another ranking of the magnetic orders.", "r²SCAN puts the filled 5f levels of plutonium too high and the empty ones too low, so the real gap may be much wider than r²SCAN's.", "r²SCAN can choose the wrong magnetic order, or give one to a crystal that really has none."], "caution": "The crystal's structure or ground state is in some doubt; see the notes after the results.", "values": {"mean_charges_e": {"Sr": 1.43, "Ce": 1.98, "Pu": 2.03, "N": -1.71}, "mean_basin_volumes_Å3": {"Sr": 17.6, "Ce": 17.1, "Pu": 17.5, "N": 16.6}}, "structure": {"cell": {"a": 7.246, "c": 17.944}, "sites": [["Sr", "3a", 0, 0, 0], ["Sr", "9e", 0.5, 0, 0], ["Ce", "9d", 0.5, 0, 0.5], ["Pu", "3b", 0, 0, 0.5], ["N", "6c", 0, 0, 0.2356], ["N", "18h", 0.1646, 0.8354, 0.5688]], "relaxed_in": "r²SCAN", "starting_structure": "a calculated one from the Alexandria database"}, "ground_state": {"method": "r²SCAN", "program": "our DFT code", "energy_above_hull_meV_per_atom": 7, "magnetic_order": "ferromagnetic", "kind_of_order_is_decided_in_this_method": false}, "notes_on_the_results": {"notes": ["The remaining notes are on the crystal's structure and ground state.", "The ground state's moments on plutonium are the spins alone, without the orbital moments that spin–orbit coupling brings. The real moments on plutonium, and their order, may be quite different, or they may vanish.", "The magnetic order is undecided, since an order that lay near or below parallel spins in rougher runs has no final run on this structure.", "A distortion to a lower symmetry shifts atoms by up to 0.03 Å, which is averaged out in the structure that is given."]}, "run_times": {"this_property": ["Our DFT code, r²SCAN single point with Bader charges (32 atoms, 72 k-points, spin-polarised): 2.1 min on 16 vCPUs (Intel Xeon)."]}}